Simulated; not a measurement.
{"formula": "Ba2CaMoO6", "space_group": "Fm-3m", "property": "vacancy", "of": {"defect": "Mo vacancy", "charge": 0}, "method": {"name": "r²SCAN supercell, relaxed in a fixed cell", "program": "dft", "known_error": "In 25 pure metals the vacancy's energy was 0.3 eV from the measured one on average and up to 1.1 eV off, and five vacancies other than O's in compounds with a gap were 0.2 to 1.1 eV too low; no alloy or metallic compound was checked, and of magnetic compounds only two oxides, whose O vacancies were 0.3 and 0.9 eV too high."}, "notes": ["Those differ slightly, which adds to the error of any difference between the runs, and can by itself fail a check.", "It is in a supercell of 60 atoms that repeats every 10.3 Å.", "In the compound the chemical potential of Mo is at most its element's, and wherever it is lower, the vacancy costs less by as much.", "Only the neutral defect was calculated, though in a crystal with a gap a charged one may cost less.", "The remaining notes are on the crystal's structure and ground state.", "The gap in r²SCAN is typically 20 to 30% too narrow, by our tests."], "values": {"formation_energy_with_its_atom_put_in_its_element_eV": 15.12, "the_same_with_no_atom_moved_eV": 17.94, "element_as": "bcc Mo (space group Im-3m)", "change_of_net_moment_muB": null}, "structure": {"cell": {"a": 8.391}, "sites": [["Ba", "8c", 0.25, 0.25, 0.25], ["Ca", "4a", 0, 0, 0], ["Mo", "4b", 0.5, 0.5, 0.5], ["O", "24e", 0.2712, 0, 0]], "relaxed_in": "r²SCAN", "starting_structure": "a measured one from the Crystallography Open Database"}, "ground_state": {"method": "r²SCAN", "program": "dft", "energy_above_hull_meV_per_atom": 0, "magnetic_order": "none"}, "notes_on_the_results": {"notes": ["Relaxing moves the nearest atoms: 6 O by between 0.08 Å inwards and 0.21 Å outwards. That counts only the distance from the site, and the whole move is up to 0.81 Å. The distances that shorten by 0.4 Å or more, to under 3.6 Å, are 4 Ba–O from 2.97 to 2.55 Å, 2 O–O from 2.71 to 1.35 Å and 6 O–O from 4.21 to 3.54 Å.", "It has a moment of 2.00 μB. A state with another net moment lies within 0.04 eV of this one, so its moment is unsure. The crystal's gap in r²SCAN is 2.50 eV, and the vacancy leaves 8.0 electrons in it, about 0.5 eV above the valence band (from 0.3 to 1.0 eV in this cell), and 2.0 empty states in it, about 1.5 eV above the valence band. Further filled levels lie up to about 0.3 eV above the valence band.", "The vacancy is set against the supercell relaxed without it, which lies 0.10 eV under the undistorted crystal. One Ba lies 7.0 Å away, about as far as the supercell reaches, yet its bond to one O, which is 4.8 Å from the defect, goes from 2.97 to 2.87 Å. So the distortion may be that of the defect and its copies together, and a lone one's may differ. A learned potential (PET-OMat) gave DFT its first guess. It finds the crystal itself ready to distort, as DFT does, so it didn't look for other minima, and one may be lower. Five further starting structures for DFT had a new bond or two between the vacancy's anions, or one anion moved into the empty site. Those gave no clearly lower form. The lowest form with a new pair of O that had no moment was also relaxed with spin started on those atoms. That gave the lowest form. Such a search can miss a still lower form. Also relaxed: the same site from a starting structure with bonded anions, 0.17 eV higher (its largest move is O's 1.44 Å, its shortest new contact is O–O at 1.44 Å and its highest filled level lies about 0.8 eV above the valence band); the same site from a starting structure with bonded anions, 0.46 eV higher (its largest move is O's 1.10 Å, its shortest new contact is O–O at 1.35 Å and its highest filled level lies about 0.8 eV above the valence band); the same site from a starting structure with bonded anions, 0.55 eV higher (its largest move is O's 0.96 Å, its shortest new contact is O–O at 1.41 Å and its highest filled level lies about 1.0 eV above the valence band); the same site from its first guess, 2.56 eV higher; the same site from a starting structure with bonded anions, 2.93 eV higher. Part of that comparison is only on the relaxation's coarser k-points."]}, "run_times": {"this_property": ["The learned potential PET-OMat, relaxations of a supercell with a vacancy (59 atoms, 1 defect position): 45 s on 16 vCPUs (AMD EPYC).", "r²SCAN relaxation in a fixed cell, 10 runs (59 atoms, 8 k-points): from 30 s (8 steps) to 62 s (spin-polarised, 7 steps) on 16 vCPUs (AMD EPYC), summing to 7.7 min.", "r²SCAN single point, 18 runs (59 atoms, spin-polarised): from 17 s to 1.9 min (both of those: 8 k-points) on 16 vCPUs (AMD EPYC), summing to 12 min.", "r²SCAN single point, 2 runs (10 atoms): 9 s (48 k-points) and 12 s (162 k-points) on 4 vCPUs (AMD EPYC).", "r²SCAN single point, 2 runs (59 atoms, 8 k-points, spin-polarised): 65 s to 3.5 min each on 16 vCPUs (AMD EPYC).", "r²SCAN relaxation in a fixed cell, 3 runs (8 k-points): from 80 s (60 atoms, 5 steps) to 6.4 min (59 atoms, spin-polarised, 14 steps) on 4 vCPUs (Intel Xeon), summing to 12 min.", "r²SCAN single point, 8 runs: from 78 s to 4.5 min (both of those: 59 atoms, 8 k-points, spin-polarised) on 4 vCPUs (Intel Xeon), summing to 23 min.", "Together these used 9.0 vCPU-hours.", "Its runs, timed or not, include those on the perfect crystal, but not any shared ones behind its element's energy."]}}